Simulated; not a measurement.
{"formula": "Li2PbI4", "space_group": "C2/m", "property": "effective masses", "method": {"name": "r²SCAN+rVV10 without spin–orbit coupling or phonons, as the bare bands' conductivity masses, averaged over each edge's carriers at 300 K", "program": "The DFT code and BoltzTraP2 26.3.1", "known_error": "Without spin–orbit coupling, masses in compounds of Tl, Pb, Bi, Po or At can be far off, and in our tests on two lead chalcogenides were about four times the measured ones or more."}, "notes": ["A carrier's mass is the harmonic mean over directions.", "The distance to the next band is the least at one k-point, among the states within 0.1 eV of the edge.", "Spin–orbit coupling on its heavy atoms can change the masses markedly.", "Coordinates of k are in the reciprocal axes of the conventional cell.", "The remaining notes are on the crystal's structure and ground state.", "Without spin–orbit coupling, the gap in r²SCAN+rVV10 of a halide of Tl or Pb is typically about 10% too narrow.", "With spin–orbit coupling a gap in r²SCAN+rVV10 is usually too narrow, so it needn't be nearer the real one than the gap without."], "caution": "The crystal's structure or ground state is in some doubt; see the notes after the results.", "structure": {"cell": {"a": 15.626, "b": 4.578, "c": 7.337, "beta": 111.92}, "sites": [["Li", "4i", 0.2826, 0, 0.3343], ["Pb", "2a", 0, 0, 0], ["I", "4i", 0.1287, 0, 0.4592], ["I", "4i", 0.3614, 0, 0.034]], "relaxed_in": "r²SCAN+rVV10", "starting_structure": "a calculated one from the Alexandria database"}, "values": {"electron_mass_mₑ": 0.37, "electron_masses_by_direction_mₑ": {"along b": 0.2, "at 5° from a": 0.48, "at 5° from the normal to the ab plane": 1.1}, "electron_density_of_states_mass_mₑ": 0.43, "effective_density_of_conduction_states_at_300_K_per_cm3": 7.1e+18, "conduction_bottom_at": "zone-boundary point k = (1, 0, 0)", "distance_to_the_next_conduction_band_eV": 0.69, "hole_mass_mₑ": 0.83, "hole_masses_by_direction_mₑ": {"at 9° from a": 0.61, "along b": 0.77, "at 9° from the normal to the ab plane": 1.5}, "hole_density_of_states_mass_mₑ": 1.1, "effective_density_of_valence_states_at_300_K_per_cm3": 3.1e+19, "valence_top_at": "zone-boundary point k = (1, 0, 0)", "distance_to_the_next_valence_band_eV": 0.36}, "ground_state": {"method": "r²SCAN+rVV10", "program": "dft", "energy_above_hull_meV_per_atom": 27, "magnetic_order": "none"}, "notes_on_the_results": {"notes": ["The remaining notes are on the crystal's structure and ground state.", "The crystal's relaxation moved far from the starting structure."]}, "run_times": {"this_property": ["r²SCAN+rVV10 single point with band energies (7 atoms, 45 k-points, bands at 70 k-points): 12 s on 4 vCPUs (AMD EPYC).", "r²SCAN+rVV10 single point with band energies, 4 runs (7 atoms, 45 k-points): from 6 s (bands at 261 k-points) to 9 s (bands at 320 k-points) on 16 vCPUs, summing to 30 s.", "BoltzTraP2, band interpolation and Boltzmann transport (7 atoms, 3 bands, 574 irreducible k-points): 6 s on 4 vCPUs (AMD EPYC).", "Together these used 9.2 vCPU-minutes."]}}